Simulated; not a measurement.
{"formula": "Ti3O5", "space_group": "P2/c", "property": "band gap", "method": {"name": "HSE06, without phonons or spin–orbit coupling", "program": "dft", "known_error": "In our tests on seven magnetic oxides of Ti or V, HSE06's gap was 0.9 to 2.2 eV wider than the measured one."}, "notes": ["HSE06's band edges were sought on its k-mesh, at points where the ground state's bands lie at or near their edges, and where its own levels pointed to a narrower gap. So a place that symmetry doesn't fix is usually taken from those bands, and is only rough.", "HSE06 can hold up moments and open a false gap in a compound that is really a metal, as many with one d electron or a mixed valence are.", "Coordinates of k are in the reciprocal axes of the conventional cell.", "The remaining notes are on the crystal's structure and ground state.", "r²SCAN+U can choose the wrong magnetic order, or give one to a crystal that really has none.", "A U can give moments to a compound with one d electron that really has none, as it does the metal SrVO₃, and VO₂, whose ions really pair."], "values": {"band_gap_eV": 1.64, "gap_type": "indirect", "valence_top_at": "zone-boundary point k = (0.5, 0, 0)", "conduction_bottom_at": "near k = (0.5, 0.37, −0.01)", "least_direct_gap_eV": 1.75, "least_direct_gap_at": "near k = (0.49, 0.2, −0.01)", "sizes_of_the_largest_moments_within_atomic_spheres_μB": {"Ti": 0.65}}, "measured": ["Measured on Ti3O5 (C2/m): band gap 0.14 eV.", "Measured on Ti3O5 (C2/m): band gap 0.3 eV (single crystal, 295 K, onset of optical conductivity from polarized reflectivity)."], "structure": {"cell": {"a": 7.153, "b": 5.14, "c": 10.041, "beta": 108.79}, "sites": [["Ti", "4g", 0.1577, 0.2355, 0.3833], ["Ti", "4g", 0.2519, 0.2498, 0.7544], ["Ti", "4g", 0.3424, 0.2535, 0.1193], ["O", "2e", 0, 0.9426, 0.25], ["O", "2f", 0.5, 0.5398, 0.25], ["O", "4g", 0.1231, 0.3973, 0.1758], ["O", "4g", 0.2195, 0.0819, 0.5667], ["O", "4g", 0.2851, 0.4054, 0.9464], ["O", "4g", 0.396, 0.092, 0.3345]], "relaxed_in": "r²SCAN+U (U = 1.4 eV on Ti)", "starting_structure": "a measured one from the Crystallography Open Database"}, "ground_state": {"method": "r²SCAN+U", "program": "dft", "energy_above_hull_meV_per_atom": 0, "band_gap_eV": 0.9, "magnetic_order": "antiferromagnetic"}, "notes_on_the_results": {"notes": ["The remaining notes are on the crystal's structure and ground state.", "Against the structure on which the magnetic orders were first compared, the lowest one's relaxation shifts atoms by up to 0.05 Å."]}, "run_times": {"this_property": ["HSE06 single point with band energies (32 atoms, 24 k-points, bands at 5 k-points, spin-polarised): 3.5 min on 16 vCPUs (AMD EPYC)."]}}